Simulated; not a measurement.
{"material": "amorphous Ta₀.₉La₀.₁O₂.₄ on GaSb", "family": "amorphous insulators on silicon, germanium and other cubic channels", "design": {"channel": "GaSb", "host": "Ta", "guest": "La", "share": 0.1, "nitrogen": 0}, "what": "one periodic stack of amorphous Ta₀.₉La₀.₁O₂.₄ and GaSb(001), with two interfaces", "formula": "Ga48La4Ta38O113Sb40", "method": "A stack is periodic, with two abrupt interfaces on GaSb(001), and has no native oxide, interlayer, hydrogen or fixed charge. Both of the channel's faces end in Ga. The insulator has just enough extra anions to take the electrons of the faces' cut bonds. The insulator was melted and quenched between the faces by the learned potential PET-MAD, with every mass set to 25 u, under restraints that keep the channel whole, its back bonds free of anions, the anions apart and the film unpolarised. Then r²SCAN relaxed it for up to about eight steps at one k-point, with the channel's inner planes held, and lined up the two sides by the potentials at their atoms. The insulator's edges are medians over 6 cells of the glass alone, which PET-MAD quenched and r²SCAN relaxed. They are from PBE0 with 1/ε∞ of exact exchange, in one snapshot of PET-MAD's zero-point and 300 K vibrations. The channel's edges are HSE06's at r²SCAN's lattice, with the valence edge raised as spin–orbit coupling raises r²SCAN's. The code is our DFT code, but for the channel's lattice and spin–orbit shift and the glass's ε∞, which are VASP's.", "check_against_measurements": {"summary": "This method failed its check, against internal photoemission from one group on 12 channels and photoemission from seven groups on silicon. Between channels, a change in the insulator's conduction edge over the channel's valence edge was 0.68 eV off (root mean square), where 0.5 was allowed and predicting no change gives 0.70. A change of insulator was 0.69 eV off for electrons, against 0.64, and 0.87 for holes, against 0.92. Without silica, both were about twice as far off as predicting no change. Against internal photoemission, the conduction edges of insulators other than silica lay 0.5 eV too low on silicon, on average, and 0.5 eV too high on germanium. Barriers for holes were 0.7 eV too high on average, and Al₂O₃'s and HfO₂'s on silicon 0.9 to 2.3 eV too high. Nine of the alloy channels weren't compared, SiGe among them. The channel's gap, which the barrier for electrons subtracts, is unchecked, as are the density, the permittivity and the bonds.", "properties": {}}, "caveats": ["The potential feels no long-range field, and it sets where the ions near the interface end up, and so the interface's dipole. Melting eight pairs again in r²SCAN moved their mean barriers by up to 0.7 eV, and the standard errors leave that out.", "A stack has a gap if r²SCAN gives it over 0.3 eV at its one k-point. The others are averaged in, and the mean is unsound if they are the majority.", "By our own rule, a cell is partly crystallised if its cations' strongest Bragg peak is over half a perfect crystal's. Glassy ones have 0.15 to 0.4 of it, and some lie between.", "The hybrid's gaps of these glasses can miss those of real films by about 2 eV either way. Silica's is 9.9 eV against a measured 8.9 (Afanas'ev and Stesmans, 2000)."], "this_stack": {"electron_barrier_ev": 1.063, "hole_barrier_ev": 3.993, "r2scan_gap_at_one_k_point_ev": 1.052}, "mean_of_all_stacks": {"electron_barrier_ev": 1.323, "hole_barrier_ev": 3.733, "percent_with_a_gap": 100.0}, "partly_crystallised": false, "strongest_bragg_peak_of_the_cations": 0.236, "mean_atom_of_the_channel_faces": {"bonds_to_insulator_anions": 2.125, "bonds_to_insulator_cations": 0.062, "bonds_along_the_face": 0.0, "share_with_under_four_bonds": 0.0}, "largest_force_left_ev_angstrom": 0.166, "quench_ps": 14.4, "structure_from_learned_potential": {"lattice_angstrom": [[12.272, 0.0, 0.0], [0.0, 12.272, 0.0], [0.0, 0.0, 32.698]], "sites_fractional": [["Ga", 0.0344, 0.0322, 0.4692], ["Ga", 0.2156, 0.2267, 0.4665], ["Ga", 0.9807, 0.4943, 0.4709], ["Ga", 0.2794, 0.787, 0.4683], ["Ga", 0.4753, 0.9679, 0.4722], ["Ga", 0.7861, 0.3024, 0.4799], ["Ga", 0.5357, 0.5453, 0.4751], ["Ga", 0.7325, 0.7377, 0.4721], ["Sb", 0.1226, 0.383, 0.4232], ["Sb", 0.3781, 0.126, 0.4265], ["Sb", 0.1312, 0.8842, 0.4213], ["Sb", 0.3822, 0.6329, 0.4252], ["Sb", 0.6311, 0.3849, 0.4294], ["Sb", 0.8725, 0.1364, 0.4297], ["Sb", 0.6234, 0.8751, 0.4237], ["Sb", 0.874, 0.6323, 0.4234], ["Ga", 0.998, 0.2514, 0.3779], ["Ga", 0.2565, 0.0061, 0.3755], ["Ga", 0.0032, 0.7548, 0.3767], ["Ga", 0.2548, 0.5029, 0.3777], ["Ga", 0.5038, 0.2545, 0.3795], ["Ga", 0.7545, 0.0061, 0.3791], ["Ga", 0.5022, 0.7516, 0.3754], ["Ga", 0.7508, 0.5025, 0.3771], ["Sb", 0.125, 0.125, 0.3284], ["Sb", 0.375, 0.375, 0.3284], ["Sb", 0.125, 0.625, 0.3284], ["Sb", 0.375, 0.875, 0.3284], ["Sb", 0.625, 0.125, 0.3284], ["Sb", 0.875, 0.375, 0.3284], ["Sb", 0.625, 0.625, 0.3284], ["Sb", 0.875, 0.875, 0.3284], ["Ga", 0.0, 0.0, 0.2815], ["Ga", 0.25, 0.25, 0.2815], ["Ga", 0.0, 0.5, 0.2815], ["Ga", 0.25, 0.75, 0.2815], ["Ga", 0.5, 0.0, 0.2815], ["Ga", 0.75, 0.25, 0.2815], ["Ga", 0.5, 0.5, 0.2815], ["Ga", 0.75, 0.75, 0.2815], ["Sb", 0.125, 0.375, 0.2346], ["Sb", 0.375, 0.125, 0.2346], ["Sb", 0.125, 0.875, 0.2346], ["Sb", 0.375, 0.625, 0.2346], ["Sb", 0.625, 0.375, 0.2346], ["Sb", 0.875, 0.125, 0.2346], ["Sb", 0.625, 0.875, 0.2346], ["Sb", 0.875, 0.625, 0.2346], ["Ga", 0.0, 0.25, 0.1877], ["Ga", 0.25, 0.0, 0.1877], ["Ga", 0.0, 0.75, 0.1877], ["Ga", 0.25, 0.5, 0.1877], ["Ga", 0.5, 0.25, 0.1877], ["Ga", 0.75, 0.0, 0.1877], ["Ga", 0.5, 0.75, 0.1877], ["Ga", 0.75, 0.5, 0.1877], ["Sb", 0.125, 0.125, 0.1407], ["Sb", 0.375, 0.375, 0.1407], ["Sb", 0.125, 0.625, 0.1407], ["Sb", 0.375, 0.875, 0.1407], ["Sb", 0.625, 0.125, 0.1407], ["Sb", 0.875, 0.375, 0.1407], ["Sb", 0.625, 0.625, 0.1407], ["Sb", 0.875, 0.875, 0.1407], ["Ga", 1.0, 0.0002, 0.0913], ["Ga", 0.2571, 0.2427, 0.0945], ["Ga", 0.0015, 0.4955, 0.0925], ["Ga", 0.255, 0.7437, 0.0933], ["Ga", 0.5012, 0.9987, 0.0933], ["Ga", 0.7455, 0.2577, 0.0948], ["Ga", 0.4927, 0.5059, 0.0917], ["Ga", 0.7531, 0.7485, 0.0935], ["Sb", 0.1378, 0.3686, 0.0491], ["Sb", 0.379, 0.121, 0.0451], ["Sb", 0.1252, 0.8617, 0.0471], ["Sb", 0.368, 0.6227, 0.0417], ["Sb", 0.6125, 0.3701, 0.0463], ["Sb", 0.8754, 0.1443, 0.0481], ["Sb", 0.636, 0.8853, 0.0471], ["Sb", 0.862, 0.6116, 0.0468], ["Ga", 0.9955, 0.2765, 0.9983], ["Ga", 0.2721, 0.9698, 0.0038], ["Ga", 0.992, 0.7335, 0.003], ["Ga", 0.271, 0.4477, 0.9914], ["Ga", 0.5034, 0.2404, 0.9935], ["Ga", 0.7181, 0.0584, 0.0038], ["Ga", 0.5154, 0.7499, 0.0025], ["Ga", 0.7008, 0.5215, 0.9998], ["O", 0.4531, 0.6245, 0.7683], ["O", 0.3884, 0.9393, 0.5901], ["O", 0.6827, 0.181, 0.6024], ["O", 0.1018, 0.3216, 0.5916], ["Ta", 0.0515, 0.8024, 0.7636], ["O", 0.6121, 0.6054, 0.8214], ["O", 0.6638, 0.3662, 0.6465], ["O", 0.261, 0.2911, 0.5162], ["O", 0.5776, 0.8108, 0.9487], ["O", 0.9438, 0.6666, 0.6489], ["O", 0.0669, 0.7027, 0.8195], ["O", 0.3187, 0.7126, 0.7027], ["Ta", 0.4228, 0.4107, 0.9235], ["O", 0.2037, 0.7188, 0.5098], ["O", 0.0105, 0.1805, 0.9502], ["O", 0.4957, 0.6041, 0.6097], ["O", 0.6508, 0.6351, 0.5014], ["O", 0.0918, 0.5563, 0.8855], ["Ta", 0.8194, 0.7403, 0.6339], ["O", 0.66, 0.1788, 0.7016], ["O", 0.0119, 0.4427, 0.7351], ["Ta", 0.168, 0.5559, 0.8347], ["O", 0.0299, 0.5806, 0.5142], ["O", 0.8907, 0.2797, 0.7944], ["Ta", 0.5854, 0.1499, 0.907], ["O", 0.7285, 0.6696, 0.5986], ["Ta", 0.2247, 0.2539, 0.5682], ["O", 0.5058, 0.0988, 0.7684], ["O", 0.889, 0.7745, 0.7607], ["O", 0.4108, 0.7129, 0.9281], ["Ta", 0.2328, 0.2708, 0.8488], ["Ta", 0.1638, 0.9964, 0.6926], ["O", 0.8771, 0.2574, 0.8756], ["O", 0.1998, 0.767, 0.8804], ["Ta", 0.6932, 0.3338, 0.699], ["O", 0.375, 0.876, 0.4937], ["Ta", 0.7794, 0.69, 0.7402], ["O", 0.49, 0.5491, 0.6942], ["O", 0.65, 0.746, 0.7629], ["O", 0.6121, 0.9688, 0.9033], ["O", 0.74, 0.0883, 0.8079], ["O", 0.0595, 0.9118, 0.7205], ["O", 0.7597, 0.4541, 0.8503], ["O", 0.7918, 0.579, 0.785], ["La", 0.9718, 0.2566, 0.6522], ["O", 0.0578, 0.6719, 0.7266], ["Ta", 0.5279, 0.9112, 0.5694], ["Ta", 0.5802, 0.658, 0.9186], ["O", 0.1423, 0.1441, 0.6998], ["O", 0.8413, 0.3198, 0.698], ["O", 0.7996, 0.2665, 0.9476], ["Ta", 0.4072, 0.8876, 0.6962], ["Ta", 0.7625, 0.053, 0.6078], ["O", 0.9951, 0.9448, 0.5138], ["Ta", 0.3507, 0.7314, 0.8768], ["O", 0.5245, 0.3157, 0.7209], ["O", 0.9525, 0.4105, 0.9782], ["O", 0.5471, 0.9933, 0.5231], ["O", 0.7526, 0.7557, 0.6856], ["O", 0.2262, 0.5991, 0.7795], ["Ta", 0.0743, 0.8373, 0.858], ["O", 0.2357, 0.1027, 0.5792], ["O", 0.8989, 0.8164, 0.9754], ["O", 0.5171, 0.4354, 0.797], ["Ta", 0.2418, 0.2801, 0.7158], ["La", 0.8904, 0.6112, 0.8517], ["O", 0.192, 0.3405, 0.6688], ["O", 0.1586, 0.4115, 0.9512], ["O", 0.2185, 0.416, 0.8234], ["O", 0.3048, 0.3542, 0.5985], ["O", 0.1967, 0.1896, 0.8977], ["O", 0.3363, 0.5174, 0.9456], ["Ta", 0.3148, 0.7086, 0.7604], ["O", 0.6688, 0.4736, 0.5737], ["O", 0.6681, 0.2852, 0.878], ["O", 0.1494, 0.971, 0.8751], ["O", 0.3626, 0.1885, 0.7056], ["O", 0.5983, 0.6254, 0.9789], ["O", 0.7143, 0.4679, 0.9467], ["Ta", 0.5947, 0.6052, 0.5612], ["O", 0.1849, 0.0172, 0.9603], ["O", 0.9644, 0.0325, 0.899], ["Ta", 0.779, 0.382, 0.9082], ["O", 0.1765, 0.8308, 0.5789], ["O", 0.5534, 0.7669, 0.5594], ["Ta", 0.6667, 0.9834, 0.8436], ["Ta", 0.1866, 0.4544, 0.6214], ["O", 0.6132, 0.1318, 0.9734], ["Ta", 0.5372, 0.73, 0.804], ["Ta", 0.2331, 0.9511, 0.6012], ["La", 0.7946, 0.8554, 0.926], ["O", 0.8304, 0.0342, 0.5579], ["O", 0.728, 0.2832, 0.5316], ["O", 0.4409, 0.8387, 0.7491], ["O", 0.0167, 0.488, 0.8155], ["La", 0.3858, 0.9971, 0.8091], ["O", 0.0236, 0.9015, 0.8077], ["O", 0.0818, 0.268, 0.8337], ["O", 0.2909, 0.5475, 0.6472], ["O", 0.9072, 0.4752, 0.9039], ["O", 0.1253, 0.131, 0.4916], ["O", 0.6322, 0.9573, 0.6079], ["O", 0.9586, 0.7858, 0.8866], ["Ta", 0.466, 0.9237, 0.9279], ["O", 0.3076, 0.5911, 0.8589], ["O", 0.3447, 0.3447, 0.882], ["O", 0.0534, 0.4794, 0.6518], ["O", 0.4684, 0.7855, 0.6582], ["O", 0.5237, 0.2803, 0.9333], ["O", 0.7418, 0.1048, 0.884], ["O", 0.4884, 0.5371, 0.5293], ["O", 0.1141, 0.0016, 0.6367], ["Ta", 0.9907, 0.5578, 0.6977], ["Ta", 0.5119, 0.1481, 0.7172], ["O", 0.3329, 0.3991, 0.7367], ["Ta", 0.7699, 0.2264, 0.8308], ["O", 0.3871, 0.3464, 0.9796], ["O", 0.7685, 0.8817, 0.8518], ["O", 0.8077, 0.0385, 0.9576], ["Ta", 0.1024, 0.6765, 0.547], ["O", 0.8957, 0.3921, 0.4926], ["O", 0.3761, 0.7702, 0.8157], ["O", 0.38, 0.8999, 0.8813], ["Ta", 0.7245, 0.3304, 0.5855], ["O", 0.3901, 0.8998, 0.9778], ["O", 0.0528, 0.6251, 0.9694], ["O", 0.5295, 0.5146, 0.9048], ["O", 0.2055, 0.8179, 0.7706], ["O", 0.521, 0.7307, 0.8664], ["O", 0.8662, 0.1003, 0.6442], ["O", 0.8429, 0.8804, 0.6093], ["O", 0.7219, 0.6738, 0.9018], ["O", 0.7887, 0.8234, 0.5146], ["O", 0.2784, 0.9096, 0.6577], ["Ta", 0.4769, 0.4533, 0.7429], ["Ta", 0.6759, 0.4726, 0.8005], ["O", 0.2907, 0.9793, 0.7266], ["O", 0.5382, 0.109, 0.8545], ["O", 0.8641, 0.3343, 0.603], ["Ta", 0.8917, 0.8853, 0.5469], ["Ta", 0.1138, 0.0742, 0.9165], ["O", 0.6848, 0.3114, 0.7961], ["Ta", 0.0388, 0.4962, 0.9412], ["O", 0.1594, 0.5667, 0.5829], ["Ta", 0.8699, 0.1425, 0.9217], ["O", 0.4964, 0.0096, 0.6882], ["O", 0.842, 0.5706, 0.7085], ["O", 0.6555, 0.4628, 0.7382], ["O", 0.4495, 0.0752, 0.9279], ["Ta", 0.0224, 0.3524, 0.7885], ["O", 0.1397, 0.284, 0.7581], ["O", 0.5618, 0.8958, 0.8159], ["Ta", 0.4185, 0.6335, 0.6568], ["O", 0.3002, 0.1686, 0.8178], ["O", 0.9749, 0.7591, 0.5626]]}, "structure_after_r2scan": {"lattice_angstrom": [[12.272, 0.0, 0.0], [0.0, 12.272, 0.0], [0.0, 0.0, 32.698]], "sites_fractional": [["Ga", 0.0374, 0.0426, 0.475], ["Ga", 0.2208, 0.2348, 0.4626], ["Ga", 0.9729, 0.4875, 0.4669], ["Ga", 0.2782, 0.7808, 0.4691], ["Ga", 0.4712, 0.9635, 0.4708], ["Ga", 0.7839, 0.2936, 0.4757], ["Ga", 0.5339, 0.5406, 0.4706], ["Ga", 0.7305, 0.7305, 0.4688], ["Sb", 0.1204, 0.384, 0.4207], ["Sb", 0.3758, 0.1218, 0.4255], ["Sb", 0.1311, 0.8897, 0.4252], ["Sb", 0.3812, 0.633, 0.4238], ["Sb", 0.6299, 0.3818, 0.4273], ["Sb", 0.8761, 0.1324, 0.4299], ["Sb", 0.6208, 0.8727, 0.4232], ["Sb", 0.8716, 0.6296, 0.4208], ["Ga", 0.9972, 0.2493, 0.3767], ["Ga", 0.2538, 0.0031, 0.375], ["Ga", 0.0042, 0.7575, 0.3773], ["Ga", 0.2553, 0.5037, 0.3761], ["Ga", 0.5027, 0.2536, 0.3784], ["Ga", 0.754, 0.0029, 0.3787], ["Ga", 0.5014, 0.7511, 0.3742], ["Ga", 0.7486, 0.5003, 0.3754], ["Sb", 0.125, 0.125, 0.3284], ["Sb", 0.375, 0.375, 0.3284], ["Sb", 0.125, 0.625, 0.3284], ["Sb", 0.375, 0.875, 0.3284], ["Sb", 0.625, 0.125, 0.3284], ["Sb", 0.875, 0.375, 0.3284], ["Sb", 0.625, 0.625, 0.3284], ["Sb", 0.875, 0.875, 0.3284], ["Ga", 0.0, 0.0, 0.2815], ["Ga", 0.25, 0.25, 0.2815], ["Ga", 0.0, 0.5, 0.2815], ["Ga", 0.25, 0.75, 0.2815], ["Ga", 0.5, 0.0, 0.2815], ["Ga", 0.75, 0.25, 0.2815], ["Ga", 0.5, 0.5, 0.2815], ["Ga", 0.75, 0.75, 0.2815], ["Sb", 0.125, 0.375, 0.2346], ["Sb", 0.375, 0.125, 0.2346], ["Sb", 0.125, 0.875, 0.2346], ["Sb", 0.375, 0.625, 0.2346], ["Sb", 0.625, 0.375, 0.2346], ["Sb", 0.875, 0.125, 0.2346], ["Sb", 0.625, 0.875, 0.2346], ["Sb", 0.875, 0.625, 0.2346], ["Ga", 0.0, 0.25, 0.1877], ["Ga", 0.25, 0.0, 0.1877], ["Ga", 0.0, 0.75, 0.1877], ["Ga", 0.25, 0.5, 0.1877], ["Ga", 0.5, 0.25, 0.1877], ["Ga", 0.75, 0.0, 0.1877], ["Ga", 0.5, 0.75, 0.1877], ["Ga", 0.75, 0.5, 0.1877], ["Sb", 0.125, 0.125, 0.1407], ["Sb", 0.375, 0.375, 0.1407], ["Sb", 0.125, 0.625, 0.1407], ["Sb", 0.375, 0.875, 0.1407], ["Sb", 0.625, 0.125, 0.1407], ["Sb", 0.875, 0.375, 0.1407], ["Sb", 0.625, 0.625, 0.1407], ["Sb", 0.875, 0.875, 0.1407], ["Ga", 0.0008, 0.9974, 0.0913], ["Ga", 0.2571, 0.2422, 0.0935], ["Ga", 0.0018, 0.4938, 0.0922], ["Ga", 0.2554, 0.7424, 0.0929], ["Ga", 0.5003, 0.998, 0.0928], ["Ga", 0.7477, 0.2556, 0.0939], ["Ga", 0.4941, 0.502, 0.0911], ["Ga", 0.7547, 0.7471, 0.0934], ["Sb", 0.1352, 0.3652, 0.0463], ["Sb", 0.3752, 0.1159, 0.0429], ["Sb", 0.1208, 0.8552, 0.0461], ["Sb", 0.3672, 0.617, 0.04], ["Sb", 0.6108, 0.3623, 0.0444], ["Sb", 0.8738, 0.1377, 0.0461], ["Sb", 0.6356, 0.882, 0.0458], ["Sb", 0.8592, 0.6058, 0.0457], ["Ga", 0.9916, 0.2684, 0.9962], ["Ga", 0.2642, 0.9643, 0.0025], ["Ga", 0.9911, 0.7231, 0.0016], ["Ga", 0.2691, 0.4449, 0.989], ["Ga", 0.5, 0.2326, 0.9908], ["Ga", 0.7143, 0.052, 0.0018], ["Ga", 0.5253, 0.7348, 0.004], ["Ga", 0.7023, 0.5096, 0.9978], ["O", 0.451, 0.6095, 0.7635], ["O", 0.379, 0.9261, 0.5874], ["O", 0.6674, 0.167, 0.597], ["O", 0.0816, 0.3015, 0.5832], ["Ta", 0.044, 0.7824, 0.7572], ["O", 0.6109, 0.5939, 0.8176], ["O", 0.6557, 0.3531, 0.6429], ["O", 0.2716, 0.2947, 0.5112], ["O", 0.5722, 0.7992, 0.9481], ["O", 0.9395, 0.6474, 0.6433], ["O", 0.0549, 0.6874, 0.8124], ["O", 0.3043, 0.6712, 0.6982], ["Ta", 0.4187, 0.4025, 0.9204], ["O", 0.2021, 0.701, 0.5077], ["O", 0.0061, 0.1709, 0.9464], ["O", 0.4918, 0.5921, 0.6053], ["O", 0.6503, 0.6258, 0.4975], ["O", 0.0866, 0.5499, 0.8827], ["Ta", 0.8182, 0.7233, 0.6272], ["O", 0.6548, 0.1659, 0.6968], ["O", 0.0129, 0.4271, 0.7322], ["Ta", 0.163, 0.5478, 0.8322], ["O", 0.0195, 0.5757, 0.5097], ["O", 0.8909, 0.2662, 0.7925], ["Ta", 0.577, 0.1356, 0.9046], ["O", 0.7276, 0.6546, 0.5911], ["Ta", 0.1941, 0.2287, 0.5529], ["O", 0.5035, 0.0826, 0.7636], ["O", 0.8808, 0.7576, 0.7533], ["O", 0.4049, 0.7098, 0.9235], ["Ta", 0.2303, 0.2585, 0.8467], ["Ta", 0.1528, 0.9822, 0.6879], ["O", 0.8726, 0.244, 0.8731], ["O", 0.1962, 0.7513, 0.8662], ["Ta", 0.6877, 0.3214, 0.6951], ["O", 0.3747, 0.87, 0.4949], ["Ta", 0.7732, 0.6696, 0.7335], ["O", 0.4845, 0.5289, 0.6887], ["O", 0.6446, 0.7279, 0.7567], ["O", 0.6065, 0.9503, 0.8989], ["O", 0.7379, 0.0752, 0.8064], ["O", 0.0496, 0.8945, 0.7151], ["O", 0.7542, 0.4426, 0.8471], ["O", 0.7873, 0.5624, 0.78], ["La", 0.9634, 0.2418, 0.6456], ["O", 0.0541, 0.6541, 0.7202], ["Ta", 0.5172, 0.8988, 0.5649], ["Ta", 0.5755, 0.6499, 0.9168], ["O", 0.1352, 0.1306, 0.6963], ["O", 0.8358, 0.3077, 0.6929], ["O", 0.7953, 0.2561, 0.9451], ["Ta", 0.3988, 0.8816, 0.6893], ["Ta", 0.748, 0.0393, 0.6035], ["O", 0.0025, 0.9516, 0.5188], ["Ta", 0.3486, 0.7187, 0.8706], ["O", 0.5198, 0.3017, 0.7176], ["O", 0.9475, 0.4002, 0.9746], ["O", 0.544, 0.9883, 0.5212], ["O", 0.7476, 0.7321, 0.6785], ["O", 0.224, 0.5862, 0.7778], ["Ta", 0.0662, 0.8273, 0.8515], ["O", 0.2233, 0.0834, 0.5702], ["O", 0.9042, 0.8048, 0.9705], ["O", 0.5144, 0.4223, 0.7929], ["Ta", 0.2347, 0.265, 0.7117], ["La", 0.8844, 0.5983, 0.8478], ["O", 0.1893, 0.3237, 0.6636], ["O", 0.1562, 0.4036, 0.9481], ["O", 0.2071, 0.4043, 0.821], ["O", 0.2791, 0.3258, 0.5885], ["O", 0.197, 0.1728, 0.8945], ["O", 0.3329, 0.5104, 0.942], ["Ta", 0.3102, 0.6922, 0.7542], ["O", 0.6572, 0.4583, 0.5691], ["O", 0.6655, 0.2735, 0.8746], ["O", 0.1394, 0.9557, 0.8725], ["O", 0.3571, 0.1759, 0.7024], ["O", 0.599, 0.6143, 0.9768], ["O", 0.713, 0.4565, 0.9443], ["Ta", 0.5883, 0.594, 0.5571], ["O", 0.1741, 0.0056, 0.9583], ["O", 0.9568, 0.0201, 0.8969], ["Ta", 0.7756, 0.3706, 0.9054], ["O", 0.1677, 0.8171, 0.574], ["O", 0.548, 0.7556, 0.5542], ["Ta", 0.6639, 0.9679, 0.8414], ["Ta", 0.179, 0.4257, 0.6131], ["O", 0.6106, 0.1236, 0.9695], ["Ta", 0.5352, 0.7156, 0.7991], ["Ta", 0.2232, 0.9385, 0.5957], ["La", 0.7969, 0.8456, 0.923], ["O", 0.8144, 0.0228, 0.5535], ["O", 0.723, 0.2714, 0.5268], ["O", 0.4291, 0.8202, 0.7403], ["O", 0.0118, 0.4754, 0.8129], ["La", 0.388, 0.9897, 0.8089], ["O", 0.0177, 0.8868, 0.801], ["O", 0.0779, 0.2524, 0.833], ["O", 0.2869, 0.5203, 0.6378], ["O", 0.904, 0.4637, 0.9004], ["O", 0.1215, 0.156, 0.4989], ["O", 0.6203, 0.9412, 0.6046], ["O", 0.9538, 0.7715, 0.8811], ["Ta", 0.4579, 0.9039, 0.9258], ["O", 0.3068, 0.5751, 0.856], ["O", 0.34, 0.3364, 0.8784], ["O", 0.0434, 0.4536, 0.6467], ["O", 0.4456, 0.7675, 0.6538], ["O", 0.5154, 0.2677, 0.9287], ["O", 0.7348, 0.0918, 0.8823], ["O", 0.483, 0.5307, 0.5241], ["O", 0.1054, 0.9922, 0.6317], ["Ta", 0.988, 0.5353, 0.6926], ["Ta", 0.5077, 0.1358, 0.7129], ["O", 0.3275, 0.385, 0.7324], ["Ta", 0.7669, 0.214, 0.8284], ["O", 0.3871, 0.3432, 0.9769], ["O", 0.7671, 0.8673, 0.8482], ["O", 0.8028, 0.0266, 0.9558], ["Ta", 0.0961, 0.6628, 0.544], ["O", 0.8952, 0.3805, 0.489], ["O", 0.376, 0.7566, 0.8101], ["O", 0.3746, 0.8874, 0.8771], ["Ta", 0.7131, 0.3156, 0.5806], ["O", 0.3759, 0.8938, 0.9736], ["O", 0.0514, 0.6133, 0.9678], ["O", 0.5276, 0.5057, 0.9031], ["O", 0.1985, 0.7993, 0.7632], ["O", 0.517, 0.7166, 0.8624], ["O", 0.8533, 0.0867, 0.6392], ["O", 0.8363, 0.8687, 0.605], ["O", 0.7161, 0.6656, 0.8994], ["O", 0.7985, 0.8204, 0.5075], ["O", 0.265, 0.8955, 0.6531], ["Ta", 0.4702, 0.4402, 0.7389], ["Ta", 0.672, 0.4586, 0.7967], ["O", 0.2827, 0.9667, 0.7203], ["O", 0.5331, 0.0946, 0.8511], ["O", 0.852, 0.3207, 0.5982], ["Ta", 0.8908, 0.879, 0.5447], ["Ta", 0.1071, 0.0625, 0.9142], ["O", 0.6855, 0.2985, 0.7917], ["Ta", 0.0356, 0.4869, 0.9386], ["O", 0.1474, 0.5454, 0.5775], ["Ta", 0.8639, 0.1309, 0.9199], ["O", 0.4912, 0.0001, 0.6815], ["O", 0.8394, 0.5489, 0.7034], ["O", 0.6498, 0.4514, 0.7338], ["O", 0.4466, 0.0581, 0.9247], ["Ta", 0.0235, 0.3381, 0.7875], ["O", 0.1391, 0.2679, 0.7563], ["O", 0.5615, 0.8812, 0.8107], ["Ta", 0.4067, 0.6109, 0.6519], ["O", 0.2989, 0.1592, 0.8146], ["O", 0.9682, 0.7483, 0.5601]]}, "definitions": "The barrier for holes is the channel's valence edge less the insulator's, and that for electrons is the insulator's conduction edge less the channel's. By our own rule, the glass's valence edge passes over one filled level for every 20 anions, which in oxides usually puts it 0.2 to 0.7 eV under the highest, and with nitrogen can put it further. Its conduction edge passes over up to as many empty levels that are spread over fewer than ten atoms.", "run_times": ["r²SCAN and HSE06 on the channel's crystal in our DFT code (8 atoms): 64 s on 16 vCPUs (AMD EPYC).", "melt, quench and vibrations of the glass with PET-MAD, 6 runs (102 atoms): 1,970 to 2,643 s each on 4 vCPUs (AMD EPYC).", "r²SCAN relaxation of the glass in our DFT code, 6 runs (102 atoms): 142 to 890 s each on 16 vCPUs (AMD EPYC, Intel Xeon).", "levels of the glass in our DFT code, once with HSE06 and twice with dielectric-dependent PBE0, 6 runs (102 atoms): 246 to 553 s each on 16 vCPUs (AMD EPYC).", "melt and quench of the insulator on the channel with PET-MAD, 10 runs (243 atoms): 782 to 2,846 s each on 16 vCPUs (AMD EPYC, Intel Xeon).", "r²SCAN relaxation of the stack in our DFT code, 10 runs (243 atoms): 350 to 1,229 s each on 16 vCPUs (AMD EPYC, Intel Xeon)."]}